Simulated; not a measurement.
{"formula": "KCrOsO6", "space_group": "P312", "property": "magnetic ground state among collinear orders", "method": {"name": "r²SCAN", "program": "dft", "known_error": "On insulators without a U in our tests, it told rightly whether a magnet has a net moment or is an antiferromagnet in 124 of 135, missed measured ordered moments by 0.4 μB on average, and gave an order to 9 of 22 that really have none. Its competing phases and elements may have used any of our builds. Put on one zero, their energies agreed within 0.13 meV per atom in nine of ten, but about one magnetic run in fifty ended in another state."}, "notes": ["The moments are spins alone, and a site's is that within a sphere whose radius is about 0.4 of its atom's shortest bond.", "The values with spin–orbit coupling rest on a further run, with no atom moved and the spins started along c. All the others leave it out."], "caution": "Some of these results are doubtful; see the notes after them.", "values": {"magnetic_order": "antiferromagnetic", "kind_of_order_is_decided_in_this_method": false, "net_moment_μB_per_formula_unit": 0.0, "site_moments_μB": {"Cr": [1.98, -1.98], "Os": [0.07, -0.07], "O": [0.13, -0.13, 0.09, -0.09, 0.04, -0.04]}, "with_spin_orbit": {"sizes_of_spin_moments_μB": {"Cr": 1.97}}, "without_it_on_the_same_k_points": {"sizes_of_spin_moments_μB": {"Cr": 1.98}}, "list_of_orders": [{"order": "the ground state's order (spins opposed in 2/3 of the Cr–Cr pairs at 5.10 Å and all at 5.86 Å)", "energy_meV_per_magnetic_atom": -57}, {"order": "spins opposed in 2/3 of the Cr–Cr pairs at 5.10 Å and none at 5.86 Å", "energy_meV_per_magnetic_atom": -57}, {"order": "parallel spins (0.4 μB on Os)", "energy_meV_per_magnetic_atom": 0}, {"order": "spins opposed in none of the Cr–Cr pairs at 5.10 Å and all at 5.86 Å (0.3 μB on Os)", "energy_meV_per_magnetic_atom": 0.5}]}, "structure": {"cell": {"a": 5.107, "c": 5.852}, "sites": [["K", "1a", 0, 0, 0], ["Cr", "1d", "1/3", "2/3", 0.5], ["Os", "1f", "2/3", "1/3", 0.5], ["O", "6l", 0.3933, 0.0083, 0.6778]], "relaxed_in": "r²SCAN", "starting_structure": "a calculated one from the Alexandria database"}, "ground_state": {"method": "r²SCAN", "program": "dft", "energy_above_hull_meV_per_atom": 99}, "notes_on_the_results": {"notes": ["By their coarse meshes of k-points, the list's energies can be several meV off.", "The magnetic order is undecided, since the states that were compared may fill their orbitals differently. The values are for the one that ends lowest. Spins are opposed in 2/3 of the Cr–Cr pairs at 5.11 Å and in all at 5.85 Å. The spins form alternating (101) layers, 3.5 Å apart.", "This is the lowest state found from 14 collinear starts. The list's distances and energies, per Cr, are from rougher runs with fewer k-points, on the structure relaxed from parallel spins. With the two compared states relaxed and with the full k-points, this state lies 61 meV per Cr below parallel spins. The list leaves out the state without moments, which lies at +1071. In the list, the states at 0 and +0.5 are metals.", "This order drops a symmetry axis through the Cr and Os ions, whose partly filled d level can then take a filling of its orbitals that parallel spins may have missed. So its difference from parallel spins may not be a coupling of the spins, and the order is in doubt.", "In its magnetic order, a distortion strains the crystal by up to 0.3% and shifts atoms by up to 0.01 Å, which is averaged out in the structure that is given.", "Without a U, the gap in r²SCAN of a compound with moments on an open d shell can be several times too narrow."]}}